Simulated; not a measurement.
{"formula": "NaSi", "space_group": "C2/c", "property": "point defect", "of": {"defect": "interstitial H"}, "method": {"name": "HSE06 supercell at one k-point, with the atoms held where r²SCAN left them after a search in PBEsol, and corrected for its size", "program": "VASP 6.6.1, with our DFT code for the band gap and the permittivities, and pydefect 0.10.1 for the correction", "known_error": "Hydrogen's levels were 0.09 eV from measured ones on average in eight semiconductors."}, "notes": ["Charges from +1 to −1 were calculated, in a supercell of 48 atoms whose images lie 11.1 Å apart. There, at one mean-value k-point, away from Γ, VASP relaxed 13 defect structures with PBEsol, and then, with r²SCAN, the best at each charge that the defect held. A relaxation stops, often at its first step in the second functional, once it is predicted to gain under 4 meV more in the first or 8 meV in the second, and that gain is counted. One that runs out of steps may have up to 50 meV left. The size correction (after Kumagai and Oba) uses a static permittivity of 12.3 to 16.2 by axis.", "Only its likeliest places were calculated, so a lower one may have been missed. Only the nearest neighbours are listed, so longer bonds may be left out.", "The remaining notes are on the crystal's structure and ground state.", "The gap in r²SCAN is typically 20 to 30% too narrow, by our tests."], "values": {"host_band_gap_eV": 1.68, "stable_charges": [1, -1], "further_charges_may_be_stable": true, "transition_levels": [{"charges": "+1/-1", "above_valence_band_eV": 1.1, "below_conduction_band_eV": 0.58}]}, "structure": {"cell": {"a": 12.096, "b": 6.43, "c": 11.062, "beta": 118.26}, "sites": [["Na", "8f", 0.1348, 0.0907, 0.4563], ["Na", "8f", 0.1455, 0.3358, 0.1439], ["Si", "8f", 0.0644, 0.1973, 0.6912], ["Si", "8f", 0.0951, 0.4557, 0.8583]], "relaxed_in": "r²SCAN", "starting_structure": "a measured one from the Crystallography Open Database"}, "ground_state": {"method": "r²SCAN", "program": "our DFT code", "energy_above_hull_meV_per_atom": 0, "magnetic_order": "none"}, "notes_on_the_results": {"notes": ["VASP then ran HSE06 on four of the defect's structures and on the perfect cell, with the atoms held. Those are the states that were stable in r²SCAN or might become so, and the hybrid hasn't tested any other charge. The valence-band top is the perfect cell's highest level, moved by r²SCAN's step from its k-point to the true top, and the gap of 1.7 eV is HSE06's by our DFT code.", "As the Fermi level rises through the gap, the defect's charge goes from +1 to −1. (+1/−1) lies 1.10 eV above the valence-band top and 0.58 eV below the conduction-band bottom. It takes more than one electron at once, but there the charge 0 lies 0.01 eV higher, so near that a negative U isn't shown.", "Counting from the valence-band top, the study from r²SCAN's energies, in the same gap, has (+1/−1) at 1.04 eV.", "At a charge of +1, it has 2 Si at 1.74 Å. At a charge of −1, it has 4 Na at 2.08 to 2.20 Å."]}, "run_times": {"this_property": ["Our DFT code, r²SCAN single point (16 atoms, 24 k-points): 5 s on 4 vCPUs (AMD EPYC).", "Our DFT code, HSE06 single point with band energies (16 atoms, 60 k-points, bands at 4 k-points): 2.6 min on 32 vCPUs (Intel Xeon).", "Our DFT code, r²SCAN single point with band energies (16 atoms, 60 k-points, bands at 4 k-points): 8 s on 4 vCPUs (AMD EPYC 9R45).", "Our DFT code, r²SCAN DFPT Γ-point phonons, permittivity and Born charges with their ground state (16 atoms, 48 k-points, further k-points of its own for the field's response): 78 s on 16 vCPUs (AMD EPYC).", "pydefect, finite-size charge corrections, 18 runs: 2 to 3 s each on 4 vCPUs (AMD EPYC), summing to 47 s.", "Its runs, timed or not, include those on the perfect crystal, and the semilocal search for the defect's structures."]}}